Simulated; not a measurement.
{"formula": "CsNdO2", "space_group": "P6_3/mmc", "property": "infrared spectrum", "method": {"name": "r²SCAN, from the harmonic vibrations at Γ and the Born charges", "program": "our DFT code", "known_error": "In our tests of r²SCAN on 200 measured infrared and Raman lines of 41 crystals, half of the frequencies were within 1.6% and nine in ten within 7%, soft ones worst, but no intensity was compared with a measurement; none of those tests used our PAW files with 4f in the core."}, "notes": ["By symmetry, the optical modes are A1g + E1g + 2E2g, seen in Raman spectra alone; 2A2u + 2E1u, seen in infrared spectra alone; and 2B1g + 2B2u + 2E2u, seen in neither.", "Only a few kinds of bond are examined in naming a mode's motion, so it may also stretch others.", "The lines are at their harmonic, transverse frequencies. Stability away from Γ wasn't calculated. Intensities are areas, averaged over directions and for a mole of the formula as it's written. A relative one has the largest as 100, and is null where symmetry forbids the line. Brackets give the direction of the field that is absorbed. Only the main shares of the kinetic energy are given.", "The remaining notes are on the crystal's structure and ground state.", "Nd is calculated as trivalent, with its 4f electrons held in the core, so their moment and levels are left out. Its PAW file is pslibrary's, regenerated with an added f projector that was set by agreement with VASP.", "The gap in r²SCAN is usually too narrow, but the 4f levels that are left out, above all Pr's and Tb's, can really lie inside a wide gap, and make the real one narrower still."], "caution": "The crystal's structure or ground state is in some doubt; see the notes after the results.", "values": {"infrared_active_lines": 4, "strongest_line_cm-1": 202, "its_intensity_km_per_mol": 2147, "total_intensity_km_per_mol": 2929, "highest_polar_longitudinal_frequency_cm-1": 456, "lines": [{"frequency_cm-1": 35, "symmetry": "E2u", "relative_intensity": null, "raman_active": false, "kinetic_energy": "Nd 85%"}, {"frequency_cm-1": 44, "symmetry": "E2g", "relative_intensity": null, "raman_active": true, "kinetic_energy": "Cs 100%"}, {"frequency_cm-1": 57, "symmetry": "E1u (⊥ c)", "relative_intensity": 0, "raman_active": false, "kinetic_energy": "Cs 57%, Nd 40%"}, {"frequency_cm-1": 93, "symmetry": "B2u", "relative_intensity": null, "raman_active": false, "kinetic_energy": "Nd 87%"}, {"frequency_cm-1": 104, "symmetry": "B1g", "relative_intensity": null, "raman_active": false, "kinetic_energy": "Cs 99%"}, {"frequency_cm-1": 113, "symmetry": "A2u (∥ c)", "relative_intensity": 6, "raman_active": false, "kinetic_energy": "Cs 55%, Nd 26%, O 19%"}, {"frequency_cm-1": 200, "symmetry": "E2u", "relative_intensity": null, "raman_active": false, "kinetic_energy": "O 85%", "motion": "stretches Nd–O"}, {"frequency_cm-1": 202, "symmetry": "E1u (⊥ c)", "relative_intensity": 100, "raman_active": false, "kinetic_energy": "O 86%", "motion": "stretches Nd–O"}, {"frequency_cm-1": 283, "symmetry": "A2u (∥ c)", "relative_intensity": 30, "raman_active": false, "kinetic_energy": "O 71%, Nd 27%", "motion": "stretches Nd–O"}, {"frequency_cm-1": 328, "symmetry": "E1g", "relative_intensity": null, "raman_active": true, "kinetic_energy": "O 100%", "motion": "stretches Nd–O"}, {"frequency_cm-1": 329, "symmetry": "E2g", "relative_intensity": null, "raman_active": true, "kinetic_energy": "O 100%", "motion": "stretches Nd–O"}, {"frequency_cm-1": 440, "symmetry": "A1g", "relative_intensity": null, "raman_active": true, "kinetic_energy": "O 100%"}, {"frequency_cm-1": 441, "symmetry": "B1g", "relative_intensity": null, "raman_active": false, "kinetic_energy": "O 99%"}, {"frequency_cm-1": 451, "symmetry": "B2u", "relative_intensity": null, "raman_active": false, "kinetic_energy": "O 87%", "motion": "stretches Nd–O"}]}, "structure": {"cell": {"a": 3.684, "c": 13.791}, "sites": [["Cs", "2c", "1/3", "2/3", 0.25], ["Nd", "2a", 0, 0, 0], ["O", "4f", "1/3", "2/3", 0.5855]], "relaxed_in": "r²SCAN", "starting_structure": "a measured one from the Crystallography Open Database"}, "ground_state": {"method": "r²SCAN", "program": "our DFT code", "energy_above_hull_meV_per_atom": 0, "magnetic_order_without_4f_moments": "none"}, "notes_on_the_results": {"notes": ["The Born charges, as means over directions and each element's atoms, are 1.35 for Cs, 3.93 for Nd and −2.64 for O. A line's dipole needn't follow from the mean Born charges, since their principal values run from 1.09 to 1.87 for Cs and from 2.91 to 4.44 for Nd.", "The remaining notes are on the crystal's structure and ground state.", "Only estimates put some other structures of this formula higher, so one may still be lower. They rest partly on a stored DFT result in VASP's r²SCAN, shifted by a fit to the scale of our DFT code's r²SCAN, and partly on a structure that a learned potential relaxed, and DFT didn't."]}, "run_times": {"this_property": ["Our DFT code, r²SCAN DFPT Γ-point phonons, permittivity and Born charges with their ground state (8 atoms, 72 k-points, 72-point k-mesh for the field's response in a reduced basis, 200-point k-mesh for the sum of the electric susceptibility): 2.3 min on 4 vCPUs (AMD EPYC)."]}}